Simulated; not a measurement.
{"series": "Ions by the loss of Br from InBrX2, in the gas", "what_changes": "the ligand X", "about": "These values are gathered from the members' own records, and the series may have further members that aren't given here. A pair of members is compared in the methods that have both. The methods disagree on it if two put it in opposite orders, each by more than any stated margin, and it's otherwise too close to tell if one is within that margin. Signs are counted likewise. A percentage is null where the mean size is within the margin. Agreement between methods doesn't show that they're right.", "quantities": [{"quantity": "the threshold at 0 K of dissociative attachment, with the electron on what is lost, in eV", "methods_and_checks": ["A threshold is the least energy that an electron has to bring for the parts at rest, with no barrier or resonance calculated, and a negative one means that the step gives out energy. Single points in PySCF, in a triple-zeta basis with diffuse functions (quadruple zeta for CCSD(T)), on ωB97X-D3(BJ) structures, with a shared spin–orbit shift and, unless the value is vertical, zero-point energy. A member may never have been made. Each ion has the lowest form that any start reached. Other isomers weren't searched for, and may lie lower. Thresholds of attachment aren't checked against measurements."], "members": [{"member": "e⁻ + InH2Br → InH2 + Br⁻ (X = H)", "ωB97M-V": 0.39, "PBE0-D3(BJ)": 0.39, "r²SCAN-D4": 0.35, "B2GP-PLYP-D3(BJ)": 0.45, "CCSD(T)": 0.4}, {"member": "e⁻ + InMe2Br → InMe2 + Br⁻ (X = Me)", "ωB97M-V": 0.53, "PBE0-D3(BJ)": 0.52, "r²SCAN-D4": 0.47, "B2GP-PLYP-D3(BJ)": 0.58, "CCSD(T)": 0.54}, {"member": "e⁻ + InF2Br → InF2 + Br⁻ (X = F)", "ωB97M-V": -0.16, "PBE0-D3(BJ)": -0.18, "r²SCAN-D4": -0.24, "B2GP-PLYP-D3(BJ)": -0.13, "CCSD(T)": -0.11}, {"member": "e⁻ + InCl2Br → InCl2 + Br⁻ (X = Cl)", "ωB97M-V": -0.1, "PBE0-D3(BJ)": -0.13, "r²SCAN-D4": -0.18, "B2GP-PLYP-D3(BJ)": -0.08, "CCSD(T)": -0.07}], "agreement": {"margin": 0.05, "all methods": {"on_each_member's_sign": {"agree": 4, "disagree": 0}, "on_each_pair's_order": {"agree": 5, "disagree": 0, "too_close_to_tell": 1}}, "PBE0-D3(BJ) against ωB97M-V": {"on_each_member's_sign": {"agree": 4, "disagree": 0}, "on_each_pair's_order": {"agree": 5, "disagree": 0, "too_close_to_tell": 1}, "mean_difference": -0.015, "mean_absolute_difference_as_percent_of_the_mean_size": 5.1, "mean_absolute_difference_in_changes_between_members_as_percent_of_their_mean_size": 3.9}, "r²SCAN-D4 against ωB97M-V": {"on_each_member's_sign": {"agree": 4, "disagree": 0}, "on_each_pair's_order": {"agree": 6, "disagree": 0}, "mean_difference": -0.065, "mean_absolute_difference_as_percent_of_the_mean_size": 22.0, "mean_absolute_difference_in_changes_between_members_as_percent_of_their_mean_size": 5.5}, "B2GP-PLYP-D3(BJ) against ωB97M-V": {"on_each_member's_sign": {"agree": 4, "disagree": 0}, "on_each_pair's_order": {"agree": 5, "disagree": 0, "too_close_to_tell": 1}, "mean_difference": 0.04, "mean_absolute_difference_as_percent_of_the_mean_size": 13.6, "mean_absolute_difference_in_changes_between_members_as_percent_of_their_mean_size": 5.5}, "CCSD(T) against ωB97M-V": {"on_each_member's_sign": {"agree": 4, "disagree": 0}, "on_each_pair's_order": {"agree": 5, "disagree": 0, "too_close_to_tell": 1}, "mean_difference": 0.025, "mean_absolute_difference_as_percent_of_the_mean_size": 8.5, "mean_absolute_difference_in_changes_between_members_as_percent_of_their_mean_size": 5.5}}}, {"quantity": "the threshold at 0 K of dissociative ionisation, in eV", "methods_and_checks": ["A threshold is the least energy that an electron has to bring for the parts at rest, with no barrier or resonance calculated, and a negative one means that the step gives out energy. Single points in PySCF, in a triple-zeta basis with diffuse functions (quadruple zeta for CCSD(T)), on ωB97X-D3(BJ) structures, with a shared spin–orbit shift and, unless the value is vertical, zero-point energy. A member may never have been made. Each ion has the lowest form that any start reached. Other isomers weren't searched for, and may lie lower. The check that follows covers only the members that are marked as within it. On 16 measured thresholds of dissociative ionisation (of halomethanes, three hydrides and three carbonyls), ωB97M-V is off by a mean of 0.25 eV (2.1%), which passes the limit of 3% that was set beforehand, as do its trends."], "members": [{"member": "e⁻ + InH2Br → InH2⁺ + Br + 2 e⁻ (X = H)", "ωB97M-V": 10.28, "PBE0-D3(BJ)": 10.36, "r²SCAN-D4": 10.47, "B2GP-PLYP-D3(BJ)": 10.33, "CCSD(T)": 10.34}, {"member": "e⁻ + InMe2Br → InMe2⁺ + Br + 2 e⁻ (X = Me)", "ωB97M-V": 9.58, "PBE0-D3(BJ)": 9.59, "r²SCAN-D4": 9.7, "B2GP-PLYP-D3(BJ)": 9.6, "CCSD(T)": 9.65}, {"member": "e⁻ + InF2Br → InF2⁺ + Br + 2 e⁻ (X = F)", "ωB97M-V": 12.06, "PBE0-D3(BJ)": 12.12, "r²SCAN-D4": 12.19, "B2GP-PLYP-D3(BJ)": 12.16, "CCSD(T)": 12.15}, {"member": "e⁻ + InCl2Br → InCl2⁺ + Br + 2 e⁻ (X = Cl)", "ωB97M-V": 11.22, "PBE0-D3(BJ)": 11.28, "r²SCAN-D4": 11.38, "B2GP-PLYP-D3(BJ)": 11.28, "CCSD(T)": 11.31}], "agreement": {"margin": 0.05, "all methods": {"on_each_member's_sign": {"agree": 4, "disagree": 0}, "on_each_pair's_order": {"agree": 6, "disagree": 0}}, "PBE0-D3(BJ) against ωB97M-V": {"on_each_member's_sign": {"agree": 4, "disagree": 0}, "on_each_pair's_order": {"agree": 6, "disagree": 0}, "mean_difference": 0.0525, "mean_absolute_difference_as_percent_of_the_mean_size": 0.5, "mean_absolute_difference_in_changes_between_members_as_percent_of_their_mean_size": 2.5}, "r²SCAN-D4 against ωB97M-V": {"on_each_member's_sign": {"agree": 4, "disagree": 0}, "on_each_pair's_order": {"agree": 6, "disagree": 0}, "mean_difference": 0.15, "mean_absolute_difference_as_percent_of_the_mean_size": 1.4, "mean_absolute_difference_in_changes_between_members_as_percent_of_their_mean_size": 2.9}, "B2GP-PLYP-D3(BJ) against ωB97M-V": {"on_each_member's_sign": {"agree": 4, "disagree": 0}, "on_each_pair's_order": {"agree": 6, "disagree": 0}, "mean_difference": 0.0575, "mean_absolute_difference_as_percent_of_the_mean_size": 0.5, "mean_absolute_difference_in_changes_between_members_as_percent_of_their_mean_size": 3.0}, "CCSD(T) against ωB97M-V": {"on_each_member's_sign": {"agree": 4, "disagree": 0}, "on_each_pair's_order": {"agree": 6, "disagree": 0}, "mean_difference": 0.0775, "mean_absolute_difference_as_percent_of_the_mean_size": 0.7, "mean_absolute_difference_in_changes_between_members_as_percent_of_their_mean_size": 1.3}}}, {"quantity": "the threshold at 0 K of dissociative attachment, with the electron on what remains, in eV", "methods_and_checks": ["A threshold is the least energy that an electron has to bring for the parts at rest, with no barrier or resonance calculated, and a negative one means that the step gives out energy. Single points in PySCF, in a triple-zeta basis with diffuse functions (quadruple zeta for CCSD(T)), on ωB97X-D3(BJ) structures, with a shared spin–orbit shift and, unless the value is vertical, zero-point energy. A member may never have been made. Each ion has the lowest form that any start reached. Other isomers weren't searched for, and may lie lower. Thresholds of attachment aren't checked against measurements."], "members": [{"member": "e⁻ + InH2Br → InH2⁻ + Br (X = H)", "ωB97M-V": 2.26, "PBE0-D3(BJ)": 2.34, "r²SCAN-D4": 2.37, "B2GP-PLYP-D3(BJ)": 2.36, "CCSD(T)": 2.25}, {"member": "e⁻ + InMe2Br → InMe2⁻ + Br (X = Me)", "ωB97M-V": 2.53, "PBE0-D3(BJ)": 2.63, "r²SCAN-D4": 2.63, "B2GP-PLYP-D3(BJ)": 2.58, "CCSD(T)": 2.48}, {"member": "e⁻ + InF2Br → InF2⁻ + Br (X = F)", "ωB97M-V": -0.1, "PBE0-D3(BJ)": 0.02, "r²SCAN-D4": 0.06, "B2GP-PLYP-D3(BJ)": -0.1, "CCSD(T)": -0.07}, {"member": "e⁻ + InCl2Br → InCl2⁻ + Br (X = Cl)", "ωB97M-V": -0.18, "PBE0-D3(BJ)": -0.08, "r²SCAN-D4": -0.05, "B2GP-PLYP-D3(BJ)": -0.19, "CCSD(T)": -0.17}], "agreement": {"margin": 0.05, "all methods": {"on_each_member's_sign": {"agree": 2, "disagree": 1, "too_close_to_tell": 1}, "on_each_pair's_order": {"agree": 6, "disagree": 0}}, "PBE0-D3(BJ) against ωB97M-V": {"on_each_member's_sign": {"agree": 3, "disagree": 0, "too_close_to_tell": 1}, "on_each_pair's_order": {"agree": 6, "disagree": 0}, "mean_difference": 0.1, "mean_absolute_difference_as_percent_of_the_mean_size": 7.9, "mean_absolute_difference_in_changes_between_members_as_percent_of_their_mean_size": 1.1}, "r²SCAN-D4 against ωB97M-V": {"on_each_member's_sign": {"agree": 2, "disagree": 1, "too_close_to_tell": 1}, "on_each_pair's_order": {"agree": 6, "disagree": 0}, "mean_difference": 0.125, "mean_absolute_difference_as_percent_of_the_mean_size": 9.9, "mean_absolute_difference_in_changes_between_members_as_percent_of_their_mean_size": 1.9}, "B2GP-PLYP-D3(BJ) against ωB97M-V": {"on_each_member's_sign": {"agree": 4, "disagree": 0}, "on_each_pair's_order": {"agree": 6, "disagree": 0}, "mean_difference": 0.035, "mean_absolute_difference_as_percent_of_the_mean_size": 3.2, "mean_absolute_difference_in_changes_between_members_as_percent_of_their_mean_size": 3.6}, "CCSD(T) against ωB97M-V": {"on_each_member's_sign": {"agree": 4, "disagree": 0}, "on_each_pair's_order": {"agree": 6, "disagree": 0}, "mean_difference": -0.005, "mean_absolute_difference_as_percent_of_the_mean_size": 2.0, "mean_absolute_difference_in_changes_between_members_as_percent_of_their_mean_size": 2.5}}}]}